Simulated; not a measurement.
{"formula": "Al5C3N", "space_group": "P6_3mc", "property": "point defect", "of": {"defect": "Al vacancy", "site": ["Al", "2b", "1/3", "2/3", 0.8946]}, "method": {"name": "r²SCAN supercell at one k-point, searched from several starting structures in PBEsol, corrected for its size, and set against HSE06's band edges", "program": "VASP 6.6.1, with our DFT code for the band edges and the permittivity, and pydefect 0.10.1 for the correction", "known_error": "This sort of defect wasn't checked systematically, but donors' levels deeper than 0.1 eV were 0.4 eV from measured ones on average, and anion vacancies' 0.6 eV; formation energies were 0.5 eV off for Schottky and Frenkel pairs, nearly all in halides, and a like calculation of neutral oxygen vacancies was 0.8 eV off."}, "notes": ["Aligned by the mean electrostatic potential, HSE06's valence-band top lies 0.52 eV below r²SCAN's, and its conduction-band bottom 0.04 eV below r²SCAN's, whose gap is 1.14 eV with the supercell's settings. Unless it is said below, a deep level stays put while those edges move, so its depth changes by that edge's shift.", "At a charge of −1 or above, the vacancy's holes can bond the anions around it in many ways. So further starting structures brought those anions together, or moved one towards the empty site. The most promising new structures, if any, were also relaxed in r²SCAN, and count where it finds them clearly lower. A still lower one isn't ruled out.", "Only the nearest neighbours are listed, so longer bonds may be left out.", "The remaining notes are on the crystal's structure and ground state.", "A real form can lie above another if it is made at high pressure or temperature. DFT can also misrank two forms, as r²SCAN puts rutile above anatase, and hcp Co above bcc.", "The gap in r²SCAN is typically 20 to 30% too narrow, by our tests."], "caution": "Some of these results are doubtful; see the notes after them.", "structure": {"cell": {"a": 3.289, "c": 21.682}, "sites": [["Al", "2a", 0, 0, 0], ["Al", "2a", 0, 0, 0.1883], ["Al", "2b", "1/3", "2/3", 0.0846], ["Al", "2b", "1/3", "2/3", 0.3028], ["Al", "2b", "1/3", "2/3", 0.8946], ["C", "2a", 0, 0, 0.0985], ["C", "2a", 0, 0, 0.3455], ["C", "2b", "1/3", "2/3", 0.9817], ["N", "2b", "1/3", "2/3", 0.218]], "relaxed_in": "r²SCAN", "starting_structure": "a measured one from the Crystallography Open Database"}, "values": {"host_band_gap_eV": 1.63, "stable_charges": [-1, -2, -3], "further_charges_may_be_stable": true, "transition_levels": [{"charges": "-1/-2", "above_valence_band_eV": null, "below_conduction_band_eV": null}, {"charges": "-2/-3", "above_valence_band_eV": 1.29, "below_conduction_band_eV": 0.34}], "formation_energy_with_fermi_level_at_valence_band_top_eV": {"-1": null, "-2": 4.24, "-3": 5.53}, "formation_energy_with_fermi_level_in_mid_gap_eV": 2.61, "growth_for_these_energies": {"favours_the_defect": "most", "chemical_potentials_from_elements_at_0_K_eV": {"Al": -0.39}, "in_equilibrium_with": ["the phases into which the crystal would decompose, in its place", "elemental C", "solid Al₄C₃ from the Materials Project"]}, "opposite_growth": {"chemical_potentials_from_elements_at_0_K_eV": {"Al": 0.0}, "in_equilibrium_with": ["the phases into which the crystal would decompose, in its place", "elemental Al"], "adds_to_formation_energy_eV": 0.39}, "unpaired_electrons": {"-2": 1, "-3": 0}, "capture_of_a_carrier": {"charge_before": -3, "captures": "hole", "zero_phonon_line_eV": 1.29, "relaxation_energy_eV": 0.39, "mean_phonon_energy_meV": 78, "huang_rhys_factor": 5.0, "classical_barrier_to_nonradiative_capture_eV": 0.53, "emission_peak_if_radiative_eV": 0.9, "emission_width_at_300_K_eV": 0.43}}, "ground_state": {"method": "r²SCAN", "program": "our DFT code", "energy_above_hull_meV_per_atom": 55, "magnetic_order": "none"}, "notes_on_the_results": {"notes": ["Charges from +1 to −3 were calculated, in a supercell of 126 atoms whose images lie 8.7 Å apart. There, at one mean-value k-point, away from Γ, VASP relaxed 24 defect structures with PBEsol, and then, with r²SCAN, the best at each charge that the defect held. A relaxation stops, often at its first step in the second functional, once it is predicted to gain under 4 meV more in the first or 8 meV in the second, and that gain is counted. One that runs out of steps may have up to 50 meV left. The size correction (after Kumagai and Oba) uses a static permittivity of 13.8 to 14.4 by axis. Of three sites it is on the one that is lowest at a charge of −3, by 1.95 and 4.67 eV in PBEsol. Its other charges were started only there, and on another site its levels may differ. Of the five sites that Al has, only three were calculated.", "The level (−1/−2) isn't given: a further hole may well be held like the one before it, but this method can't show how deeply. It isn't known whether the defect can turn positive.", "At a charge of −3, its 4 nearest C (at first 1.89 to 2.18 Å away) move about 0.2 Å outwards. At a charge of −2, with one unpaired electron and 57% of the atoms' spin on one C, its 4 nearest C (at first 1.89 to 2.18 Å away) move about 0.15 Å outwards.", "At a charge of +1 it or the atoms near it can rearrange, but the best such structure that was found misses being stable by 0.27 eV where it comes nearest: one C atom nearby moves 2.4 Å, into the empty site, and then has 1 C at 1.31 Å.", "These energies put the crystal 55 meV per atom above its competing phases of other formulas, so it is taken as level with them, which narrows the chemical potentials' range or fixes them.", "At a charge of −3 the defect can capture a hole from the valence-band top, which frees 1.29 eV. The atoms then move, by 1.1 amu^½ Å in mass-weighted distance, and give 0.39 eV to phonons, so the emission peaks at 0.90 eV. Of that relaxation, 0.03 eV is the correction for the cell's size, mostly for the ions' polarisation beyond it. The motion and its forces are only those within the cell. By the forces that set off that motion, the phonons' mean energy is 78 meV, and so the Huang–Rhys factor is 5.0. That makes the band 0.41 eV wide at half its height in the cold, and 0.43 eV at 300 K. The two states' parabolas cross 0.53 eV up, which is the classical barrier to capture without light. Any error in HSE06's gap passes into these energies. Stiff modes rule the phonons' mean energy, so the Huang–Rhys factor is a lower bound. In our tests in GaN, this method's emission peaks were 0.15 to 0.9 eV too low.", "These further numbers aren't settled. By r²SCAN's own states, at +1, 0, −1, −2 and −3, (−1/−2) lies 0.78 eV inside the valence band, (+1/−2) lies 0.05 eV above the valence-band top and the metastable (0/−1) lies 0.32 eV above the valence-band top. A carrier in a wide orbital is counted from its band edge there, and moves with it from r²SCAN to HSE06. The energy of so spread a hole depends on the cell. At its one k-point, the perfect crystal's highest filled level lies 0.10 eV below the valence-band top.", "With the Fermi level at the valence-band top, C on Al's site and a distant vacancy of C together cost 2.2 eV less, so there this vacancy may turn into such a pair. Whether a charge more positive than −1 is stable isn't known, since that turns on an energy that this method can't give.", "These numbers aren't settled, and are only for information. With the Fermi level at the valence-band top, the formation energy came out at 4.09 eV at a charge of +1, 3.83 eV or less at 0 and 3.99 eV or less at −1. A bound isn't a run's energy, but that of the next charge with a weakly bound carrier added.", "N₂ is taken as no richer than at 1000 K and 1 bar, and all else is at 0 K. No growth is in equilibrium with so unstable a crystal. Its own atoms' chemical potentials are on average 0.05 eV higher than those that are used, and one element's may be many times that, which would shift the formation energies, but not the levels.", "The remaining notes are on the crystal's structure and ground state.", "Another structure of this formula, one from the Materials Project in space group P6_3/mmc, lies 9 meV per atom below the crystal."]}, "run_times": {"this_property": ["Our DFT code, r²SCAN single point (18 atoms, 98 k-points): 10 s on 4 vCPUs (AMD EPYC).", "Our DFT code, HSE06 single point (18 atoms, 128 k-points): 36 s on 16 vCPUs (AMD EPYC).", "Our DFT code, r²SCAN single point with band energies (18 atoms, 162 k-points, bands at 4 k-points): 32 s on 4 vCPUs (Intel Xeon).", "Our DFT code, r²SCAN DFPT Γ-point phonons, permittivity and Born charges with their ground state (18 atoms, 128 k-points, further k-points of its own for the field's response): 39 s on 16 vCPUs (AMD EPYC).", "pydefect, finite-size charge corrections, 28 runs: 2 to 3 s each on 4 vCPUs (AMD EPYC), summing to 77 s.", "Its runs, timed or not, include those on the perfect crystal, and any on an element, but not those behind its hull of competing phases."]}}